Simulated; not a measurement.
{"material": "amorphous Ti₀.₈Mg₀.₂O₁.₈ on 4H-SiC", "family": "amorphous insulators on GaN and silicon carbide", "design": {"channel": "4H-SiC", "host": "Ti", "guest": "Mg", "share": 0.2, "nitrogen": 0}, "what": "one periodic stack of amorphous Ti₀.₈Mg₀.₂O₁.₈ and 4H-SiC(0001), with two interfaces", "formula": "Mg7Ti28C120H24O75Si120", "method": "Quenched from the melt with the learned potential PET-MAD, and partly relaxed in r²SCAN with the channel's inner planes held. The barriers use this stack's line-up, HSE06 edges for the channel, and dielectric-dependent PBE0 edges for the vibrating glass. The channel is two mirrored halves, whose backs are capped with hydrogen and face each other across a gap.", "check_against_measurements": {"summary": "Barriers for holes were compared with 18 photoemission values from three groups, mostly of simple oxides on GaN. A change of insulator within one group's values was 0.63 eV off, against 1.03 eV for predicting no change, but among the metal oxides alone it was hardly better than predicting no change. Barriers for electrons failed the same check (1.6 eV off, no better than no change), and oxynitrides, the interface's own dipole and the other properties are unchecked.", "properties": {"barrier for holes": {"bar": "missed, with an error in a change of 0.63 eV, where 0.5 was allowed and predicting no change gives 1.03", "least_change_taken_as_resolved": "0.65 eV"}}, "failed": {"barrier for electrons": "an error in a change of 1.63 eV, against a bar of 0.50 and 1.60 for predicting no change"}}, "known_limit": "Against 12 measured cases on GaN and SiC, ten of this method's conduction edges were within about 0.8 eV, as often high as low. MgO's was about 3 eV too low, and that of an oxide of Al and Ti 1.5 eV too high. So a change in the barrier for electrons between insulators was no better than predicting none.", "caveats": ["By our own rule, a cell is partly crystallised if its cations' strongest Bragg peak is over half a perfect crystal's. Glassy ones have 0.15 to 0.4 of it, and some lie between.", "The hybrid's gaps of these glasses can miss those of real films by about 2 eV either way. Silica's is 9.9 eV against a measured 8.9 (Afanas'ev and Stesmans, 2000), and MgO's barriers on GaN are 2.3 eV for holes and 0.1 for electrons, against a measured 1.2 and 2.8 (Supardan and colleagues, 2019)."], "quench_ps": 14.7, "partly_crystallised": false, "strongest_bragg_peak_of_the_cations": 0.238, "barriers_ev": {"electrons": -0.471, "holes": 2.283}, "r2scan_gap_at_one_k_point_ev": 1.768, "largest_force_left_ev_angstrom": 0.079, "structure_from_learned_potential": {"lattice_angstrom": [[9.228, 5.328, 0.0], [-9.228, 5.328, 0.0], [0.0, 0.0, 45.373]], "sites_fractional": [["Si", 0.0006, 0.5052, 0.6043], ["Si", 0.1631, 0.8361, 0.6028], ["Si", 1.0, 0.0094, 0.6037], ["Si", 0.1697, 0.3371, 0.6035], ["Si", 0.3304, 0.6685, 0.6051], ["Si", 0.3287, 0.1675, 0.6046], ["Si", 0.5028, 0.508, 0.6036], ["Si", 0.6686, 0.8369, 0.6033], ["Si", 0.4978, 0.0035, 0.6043], ["Si", 0.6643, 0.3337, 0.6046], ["Si", 0.8345, 0.6713, 0.6045], ["Si", 0.8269, 0.1698, 0.6046], ["C", 0.1651, 0.6698, 0.5897], ["C", 0.3315, 0.0026, 0.5902], ["C", 0.167, 0.1705, 0.5892], ["C", 0.3343, 0.5036, 0.5897], ["C", 0.4996, 0.8364, 0.5911], ["C", 0.498, 0.3358, 0.5915], ["C", 0.6695, 0.6707, 0.5895], ["C", 0.8324, 0.006, 0.5899], ["C", 0.6634, 0.1689, 0.5895], ["C", 0.8317, 0.5021, 0.5909], ["C", 0.9976, 0.8389, 0.5901], ["C", 0.9992, 0.3361, 0.5917], ["Si", 0.1664, 0.6669, 0.5485], ["Si", 0.3331, 0.0005, 0.5486], ["Si", 0.1669, 0.1672, 0.5482], ["Si", 0.3336, 0.5006, 0.5486], ["Si", 0.4998, 0.8338, 0.5491], ["Si", 0.4994, 0.3335, 0.5491], ["Si", 0.6674, 0.6673, 0.5483], ["Si", 0.8331, 0.0012, 0.5485], ["Si", 0.6661, 0.1668, 0.5484], ["Si", 0.8329, 0.5003, 0.5489], ["Si", 0.9991, 0.8342, 0.5486], ["Si", 0.9998, 0.3337, 0.5491], ["C", 0.1667, 0.5, 0.5347], ["C", 0.3333, 0.8333, 0.5347], ["C", 0.1667, 1.0, 0.5347], ["C", 0.3333, 0.3333, 0.5347], ["C", 0.5, 0.6667, 0.5347], ["C", 0.5, 0.1667, 0.5347], ["C", 0.6667, 0.5, 0.5347], ["C", 0.8333, 0.8333, 0.5347], ["C", 0.6667, 1.0, 0.5347], ["C", 0.8333, 0.3333, 0.5347], ["C", 0.0, 0.6667, 0.5347], ["C", 0.0, 0.1667, 0.5347], ["Si", 0.1667, 0.5, 0.493], ["Si", 0.3333, 0.8333, 0.493], ["Si", 0.1667, 1.0, 0.493], ["Si", 0.3333, 0.3333, 0.493], ["Si", 0.5, 0.6667, 0.493], ["Si", 0.5, 0.1667, 0.493], ["Si", 0.6667, 0.5, 0.493], ["Si", 0.8333, 0.8333, 0.493], ["Si", 0.6667, 1.0, 0.493], ["Si", 0.8333, 0.3333, 0.493], ["Si", 0.0, 0.6667, 0.493], ["Si", 0.0, 0.1667, 0.493], ["C", 0.1667, 0.6667, 0.4791], ["C", 0.3333, 0.0, 0.4791], ["C", 0.1667, 0.1667, 0.4791], ["C", 0.3333, 0.5, 0.4791], ["C", 0.5, 0.8333, 0.4791], ["C", 0.5, 0.3333, 0.4791], ["C", 0.6667, 0.6667, 0.4791], ["C", 0.8333, 0.0, 0.4791], ["C", 0.6667, 0.1667, 0.4791], ["C", 0.8333, 0.5, 0.4791], ["C", 0.0, 0.8333, 0.4791], ["C", 0.0, 0.3333, 0.4791], ["Si", 0.1667, 0.6667, 0.4375], ["Si", 0.3333, 0.0, 0.4375], ["Si", 0.1667, 0.1667, 0.4375], ["Si", 0.3333, 0.5, 0.4375], ["Si", 0.5, 0.8333, 0.4375], ["Si", 0.5, 0.3333, 0.4375], ["Si", 0.6667, 0.6667, 0.4375], ["Si", 0.8333, 0.0, 0.4375], ["Si", 0.6667, 0.1667, 0.4375], ["Si", 0.8333, 0.5, 0.4375], ["Si", 0.0, 0.8333, 0.4375], ["Si", 0.0, 0.3333, 0.4375], ["C", 1.0, 0.5, 0.4237], ["C", 0.1667, 0.8333, 0.4237], ["C", 0.0, 0.0, 0.4237], ["C", 0.1667, 0.3333, 0.4237], ["C", 0.3333, 0.6667, 0.4237], ["C", 0.3333, 0.1667, 0.4237], ["C", 0.5, 0.5, 0.4237], ["C", 0.6667, 0.8333, 0.4237], ["C", 0.5, 1.0, 0.4237], ["C", 0.6667, 0.3333, 0.4237], ["C", 0.8333, 0.6667, 0.4237], ["C", 0.8333, 0.1667, 0.4237], ["Si", 1.0, 0.5, 0.382], ["Si", 0.1667, 0.8333, 0.382], ["Si", 0.0, 0.0, 0.382], ["Si", 0.1667, 0.3333, 0.382], ["Si", 0.3333, 0.6667, 0.382], ["Si", 0.3333, 0.1667, 0.382], ["Si", 0.5, 0.5, 0.382], ["Si", 0.6667, 0.8333, 0.382], ["Si", 0.5, 1.0, 0.382], ["Si", 0.6667, 0.3333, 0.382], ["Si", 0.8333, 0.6667, 0.382], ["Si", 0.8333, 0.1667, 0.382], ["C", 0.1667, 0.6667, 0.3681], ["C", 0.3333, 0.0, 0.3681], ["C", 0.1667, 0.1667, 0.3681], ["C", 0.3333, 0.5, 0.3681], ["C", 0.5, 0.8333, 0.3681], ["C", 0.5, 0.3333, 0.3681], ["C", 0.6667, 0.6667, 0.3681], ["C", 0.8333, 0.0, 0.3681], ["C", 0.6667, 0.1667, 0.3681], ["C", 0.8333, 0.5, 0.3681], ["C", 0.0, 0.8333, 0.3681], ["C", 0.0, 0.3333, 0.3681], ["H", 0.1667, 0.6667, 0.3445], ["H", 0.3333, 0.0, 0.3445], ["H", 0.1667, 0.1667, 0.3445], ["H", 0.3333, 0.5, 0.3445], ["H", 0.5, 0.8333, 0.3445], ["H", 0.5, 0.3333, 0.3445], ["H", 0.6667, 0.6667, 0.3445], ["H", 0.8333, 0.0, 0.3445], ["H", 0.6667, 0.1667, 0.3445], ["H", 0.8333, 0.5, 0.3445], ["H", 0.0, 0.8333, 0.3445], ["H", 0.0, 0.3333, 0.3445], ["Si", 0.9964, 0.5014, 0.9996], ["Si", 0.1691, 0.8353, 0.999], ["Si", 0.002, 0.0071, 0.9993], ["Si", 0.1649, 0.3372, 0.001], ["Si", 0.3316, 0.6698, 0.9989], ["Si", 0.3355, 0.1698, 0.0006], ["Si", 0.4984, 0.5005, 0.0002], ["Si", 0.6678, 0.8368, 0.0004], ["Si", 0.4986, 0.0007, 0.9991], ["Si", 0.6655, 0.3367, 0.0002], ["Si", 0.8332, 0.6699, 0.0], ["Si", 0.8354, 0.1715, 0.0008], ["C", 0.1643, 0.6673, 0.0136], ["C", 0.3335, 0.0019, 0.0138], ["C", 0.1685, 0.1705, 0.0138], ["C", 0.3338, 0.504, 0.0134], ["C", 0.4995, 0.835, 0.0134], ["C", 0.5005, 0.336, 0.0147], ["C", 0.6658, 0.6683, 0.0135], ["C", 0.8344, 0.0033, 0.0141], ["C", 0.6656, 0.1686, 0.0128], ["C", 0.832, 0.5023, 0.0139], ["C", 0.0016, 0.838, 0.0124], ["C", 0.999, 0.3377, 0.0149], ["Si", 0.1662, 0.6666, 0.0551], ["Si", 0.3333, 0.0001, 0.0553], ["Si", 0.1669, 0.1671, 0.0554], ["Si", 0.3335, 0.501, 0.0552], ["Si", 0.4996, 0.8335, 0.0552], ["Si", 0.5001, 0.3338, 0.0558], ["Si", 0.6664, 0.6667, 0.0553], ["Si", 0.8337, 0.0006, 0.0555], ["Si", 0.6662, 0.1668, 0.0551], ["Si", 0.8332, 0.5003, 0.0554], ["Si", 0.0006, 0.8344, 0.0548], ["Si", 0.9998, 0.3344, 0.0558], ["C", 0.1667, 0.5, 0.0692], ["C", 0.3333, 0.8333, 0.0692], ["C", 0.1667, 1.0, 0.0692], ["C", 0.3333, 0.3333, 0.0692], ["C", 0.5, 0.6667, 0.0692], ["C", 0.5, 0.1667, 0.0692], ["C", 0.6667, 0.5, 0.0692], ["C", 0.8333, 0.8333, 0.0692], ["C", 0.6667, 1.0, 0.0692], ["C", 0.8333, 0.3333, 0.0692], ["C", 0.0, 0.6667, 0.0692], ["C", 0.0, 0.1667, 0.0692], ["Si", 0.1667, 0.5, 0.111], ["Si", 0.3333, 0.8333, 0.111], ["Si", 0.1667, 1.0, 0.111], ["Si", 0.3333, 0.3333, 0.111], ["Si", 0.5, 0.6667, 0.111], ["Si", 0.5, 0.1667, 0.111], ["Si", 0.6667, 0.5, 0.111], ["Si", 0.8333, 0.8333, 0.111], ["Si", 0.6667, 1.0, 0.111], ["Si", 0.8333, 0.3333, 0.111], ["Si", 0.0, 0.6667, 0.111], ["Si", 0.0, 0.1667, 0.111], ["C", 0.1667, 0.6667, 0.1249], ["C", 0.3333, 0.0, 0.1249], ["C", 0.1667, 0.1667, 0.1249], ["C", 0.3333, 0.5, 0.1249], ["C", 0.5, 0.8333, 0.1249], ["C", 0.5, 0.3333, 0.1249], ["C", 0.6667, 0.6667, 0.1249], ["C", 0.8333, 0.0, 0.1249], ["C", 0.6667, 0.1667, 0.1249], ["C", 0.8333, 0.5, 0.1249], ["C", 0.0, 0.8333, 0.1249], ["C", 0.0, 0.3333, 0.1249], ["Si", 0.1667, 0.6667, 0.1665], ["Si", 0.3333, 0.0, 0.1665], ["Si", 0.1667, 0.1667, 0.1665], ["Si", 0.3333, 0.5, 0.1665], ["Si", 0.5, 0.8333, 0.1665], ["Si", 0.5, 0.3333, 0.1665], ["Si", 0.6667, 0.6667, 0.1665], ["Si", 0.8333, 0.0, 0.1665], ["Si", 0.6667, 0.1667, 0.1665], ["Si", 0.8333, 0.5, 0.1665], ["Si", 0.0, 0.8333, 0.1665], ["Si", 0.0, 0.3333, 0.1665], ["C", 1.0, 0.5, 0.1802], ["C", 0.1667, 0.8333, 0.1802], ["C", 0.0, 0.0, 0.1802], ["C", 0.1667, 0.3333, 0.1802], ["C", 0.3333, 0.6667, 0.1802], ["C", 0.3333, 0.1667, 0.1802], ["C", 0.5, 0.5, 0.1802], ["C", 0.6667, 0.8333, 0.1802], ["C", 0.5, 1.0, 0.1802], ["C", 0.6667, 0.3333, 0.1802], ["C", 0.8333, 0.6667, 0.1802], ["C", 0.8333, 0.1667, 0.1802], ["Si", 1.0, 0.5, 0.222], ["Si", 0.1667, 0.8333, 0.222], ["Si", 0.0, 0.0, 0.222], ["Si", 0.1667, 0.3333, 0.222], ["Si", 0.3333, 0.6667, 0.222], ["Si", 0.3333, 0.1667, 0.222], ["Si", 0.5, 0.5, 0.222], ["Si", 0.6667, 0.8333, 0.222], ["Si", 0.5, 1.0, 0.222], ["Si", 0.6667, 0.3333, 0.222], ["Si", 0.8333, 0.6667, 0.222], ["Si", 0.8333, 0.1667, 0.222], ["C", 0.1667, 0.6667, 0.2359], ["C", 0.3333, 0.0, 0.2359], ["C", 0.1667, 0.1667, 0.2359], ["C", 0.3333, 0.5, 0.2359], ["C", 0.5, 0.8333, 0.2359], ["C", 0.5, 0.3333, 0.2359], ["C", 0.6667, 0.6667, 0.2359], ["C", 0.8333, 0.0, 0.2359], ["C", 0.6667, 0.1667, 0.2359], ["C", 0.8333, 0.5, 0.2359], ["C", 0.0, 0.8333, 0.2359], ["C", 0.0, 0.3333, 0.2359], ["H", 0.1667, 0.6667, 0.2595], ["H", 0.3333, 0.0, 0.2595], ["H", 0.1667, 0.1667, 0.2595], ["H", 0.3333, 0.5, 0.2595], ["H", 0.5, 0.8333, 0.2595], ["H", 0.5, 0.3333, 0.2595], ["H", 0.6667, 0.6667, 0.2595], ["H", 0.8333, 0.0, 0.2595], ["H", 0.6667, 0.1667, 0.2595], ["H", 0.8333, 0.5, 0.2595], ["H", 0.0, 0.8333, 0.2595], ["H", 0.0, 0.3333, 0.2595], ["Ti", 0.8416, 0.5347, 0.9394], ["O", 0.2286, 0.4831, 0.8659], ["O", 0.6598, 0.3137, 0.6406], ["O", 0.1496, 0.8331, 0.6387], ["Ti", 0.6903, 0.8769, 0.9259], ["O", 0.5196, 0.5347, 0.6394], ["O", 0.4869, 0.1086, 0.8423], ["O", 0.1898, 0.2313, 0.7495], ["Ti", 0.3804, 0.6779, 0.8891], ["Ti", 0.6435, 0.1697, 0.6655], ["Ti", 0.2422, 0.322, 0.8868], ["O", 0.5056, 0.8335, 0.9148], ["O", 0.4716, 0.106, 0.6917], ["Mg", 0.1225, 0.7744, 0.8905], ["Ti", 0.2724, 0.3971, 0.7276], ["O", 0.9554, 0.6264, 0.9114], ["O", 0.8205, 0.8429, 0.6889], ["O", 0.4066, 0.8161, 0.7306], ["Ti", 0.5985, 0.6356, 0.766], ["O", 0.7402, 0.7632, 0.9042], ["O", 0.1937, 0.7579, 0.6875], ["O", 0.6764, 0.8391, 0.9646], ["O", 0.419, 0.908, 0.7989], ["O", 0.1686, 0.1539, 0.8709], ["Ti", 0.1353, 0.4621, 0.8314], ["O", 0.439, 0.5453, 0.9], ["O", 0.0128, 0.9403, 0.7478], ["O", 0.7251, 0.043, 0.7996], ["O", 0.8216, 0.9505, 0.8496], ["O", 0.4865, 0.989, 0.963], ["O", 0.2304, 0.8816, 0.8517], ["O", 0.8994, 0.6688, 0.8008], ["Ti", 0.8107, 0.7905, 0.8668], ["O", 0.1869, 0.3351, 0.6395], ["O", 0.4927, 0.483, 0.9638], ["O", 0.6405, 0.5278, 0.6893], ["O", 0.8002, 0.1612, 0.6406], ["O", 0.5569, 0.4947, 0.7939], ["O", 0.6665, 0.0159, 0.6894], ["Ti", 0.0602, 0.7618, 0.8247], ["Ti", 0.3944, 0.3775, 0.8133], ["Ti", 0.1451, 0.0868, 0.7777], ["Ti", 0.5783, 0.9153, 0.7763], ["O", 0.5827, 0.3473, 0.7388], ["O", 0.9983, 0.5198, 0.6407], ["O", 0.3948, 0.287, 0.9059], ["Ti", 0.4062, 0.9162, 0.8387], ["O", 0.3568, 0.1848, 0.9646], ["O", 0.2281, 0.6707, 0.909], ["O", 0.8405, 0.05, 0.916], ["Ti", 0.9861, 0.1687, 0.942], ["O", 0.0195, 0.0979, 0.8009], ["O", 0.9726, 0.7778, 0.8595], ["Ti", 0.3386, 0.8599, 0.9383], ["O", 0.4922, 0.0173, 0.6405], ["O", 0.691, 0.8373, 0.6389], ["O", 0.6621, 0.3481, 0.9636], ["Ti", 0.5603, 0.4898, 0.8841], ["O", 0.7751, 0.646, 0.747], ["Mg", 0.4776, 0.1238, 0.7957], ["Ti", 0.9903, 0.9723, 0.7075], ["O", 0.9175, 0.6002, 0.6969], ["O", 0.5679, 0.0905, 0.7592], ["O", 0.2923, 0.3477, 0.6901], ["O", 0.6616, 0.4572, 0.9142], ["O", 0.1116, 0.6195, 0.8255], ["O", 0.3187, 0.656, 0.6398], ["Ti", 0.1704, 0.1809, 0.6649], ["O", 0.3004, 0.9503, 0.9086], ["O", 0.5536, 0.7442, 0.7907], ["O", 0.305, 0.1527, 0.6409], ["O", 0.4277, 0.3716, 0.8531], ["O", 0.0083, 0.0336, 0.9633], ["Ti", 0.2126, 0.6921, 0.7227], ["O", 0.8425, 0.6743, 0.6414], ["O", 0.1094, 0.3157, 0.9136], ["O", 0.447, 0.5357, 0.7424], ["Mg", 0.1584, 0.5042, 0.941], ["O", 0.0051, 0.0405, 0.6393], ["Ti", 0.9677, 0.7538, 0.7652], ["O", 0.9636, 0.291, 0.8335], ["Mg", 0.304, 0.9717, 0.6664], ["O", 0.1522, 0.0108, 0.6879], ["O", 0.836, 0.6658, 0.964], ["O", 0.6672, 0.8596, 0.7435], ["Mg", 0.8273, 0.0176, 0.663], ["O", 0.1257, 0.9027, 0.7931], ["Ti", 0.4931, 0.3379, 0.9431], ["Ti", 0.577, 0.1894, 0.7253], ["O", 0.3355, 0.1949, 0.7958], ["O", 0.6706, 0.6147, 0.8551], ["Ti", 0.7374, 0.4952, 0.7154], ["O", 0.9834, 0.4983, 0.9628], ["O", 0.5209, 0.6908, 0.6858], ["O", 0.0035, 0.1333, 0.6918], ["O", 0.733, 0.3051, 0.7008], ["Mg", 0.3291, 0.1009, 0.8764], ["Ti", 0.8796, 0.0983, 0.8236], ["Ti", 0.6731, 0.683, 0.6654], ["O", 0.2584, 0.4306, 0.8078], ["Mg", 0.3476, 0.5203, 0.6619], ["O", 0.447, 0.786, 0.8567], ["Ti", 0.5704, 0.8473, 0.7096], ["Ti", 0.0156, 0.6668, 0.663], ["O", 0.0846, 0.6972, 0.7494], ["O", 0.8518, 0.1819, 0.965], ["O", 0.1895, 0.8379, 0.9633], ["O", 0.1879, 0.5094, 0.7213], ["O", 0.1485, 0.3389, 0.9656], ["O", 0.3195, 0.6715, 0.9631]]}, "structure_after_r2scan": {"lattice_angstrom": [[9.228, 5.328, 0.0], [-9.228, 5.328, 0.0], [0.0, 0.0, 45.373]], "sites_fractional": [["Si", 0.0013, 0.5022, 0.6039], ["Si", 0.1639, 0.8327, 0.6027], ["Si", 0.0003, 0.0057, 0.6031], ["Si", 0.17, 0.3339, 0.6037], ["Si", 0.3318, 0.6652, 0.6057], ["Si", 0.3289, 0.1637, 0.6043], ["Si", 0.5031, 0.5046, 0.6037], ["Si", 0.669, 0.8328, 0.6035], ["Si", 0.4978, 0.0003, 0.6039], ["Si", 0.6652, 0.3305, 0.6045], ["Si", 0.8352, 0.6677, 0.6042], ["Si", 0.8273, 0.1662, 0.6042], ["C", 0.1666, 0.6671, 0.5899], ["C", 0.3316, 0.9994, 0.5901], ["C", 0.1674, 0.1679, 0.5892], ["C", 0.3345, 0.5007, 0.59], ["C", 0.5002, 0.8335, 0.5914], ["C", 0.4986, 0.3329, 0.5918], ["C", 0.6696, 0.6673, 0.5896], ["C", 0.8323, 0.0023, 0.5899], ["C", 0.6639, 0.1661, 0.5895], ["C", 0.8323, 0.4991, 0.5909], ["C", 0.9985, 0.8358, 0.5902], ["C", 0.9997, 0.3332, 0.5918], ["Si", 0.1669, 0.6665, 0.5486], ["Si", 0.333, 0.9999, 0.5485], ["Si", 0.1671, 0.167, 0.5482], ["Si", 0.3336, 0.5001, 0.5487], ["Si", 0.4999, 0.8332, 0.5491], ["Si", 0.4994, 0.333, 0.5491], ["Si", 0.6674, 0.6667, 0.5483], ["Si", 0.8329, 0.0005, 0.5484], ["Si", 0.6661, 0.1663, 0.5483], ["Si", 0.8329, 0.4997, 0.5488], ["Si", 0.9993, 0.8337, 0.5485], ["Si", 0.9999, 0.3332, 0.549], ["C", 0.1667, 0.5, 0.5347], ["C", 0.3333, 0.8333, 0.5347], ["C", 0.1667, 1.0, 0.5347], ["C", 0.3333, 0.3333, 0.5347], ["C", 0.5, 0.6667, 0.5347], ["C", 0.5, 0.1667, 0.5347], ["C", 0.6667, 0.5, 0.5347], ["C", 0.8333, 0.8333, 0.5347], ["C", 0.6667, 1.0, 0.5347], ["C", 0.8333, 0.3333, 0.5347], ["C", 0.0, 0.6667, 0.5347], ["C", 0.0, 0.1667, 0.5347], ["Si", 0.1667, 0.5, 0.493], ["Si", 0.3333, 0.8333, 0.493], ["Si", 0.1667, 1.0, 0.493], ["Si", 0.3333, 0.3333, 0.493], ["Si", 0.5, 0.6667, 0.493], ["Si", 0.5, 0.1667, 0.493], ["Si", 0.6667, 0.5, 0.493], ["Si", 0.8333, 0.8333, 0.493], ["Si", 0.6667, 1.0, 0.493], ["Si", 0.8333, 0.3333, 0.493], ["Si", 0.0, 0.6667, 0.493], ["Si", 0.0, 0.1667, 0.493], ["C", 0.1667, 0.6667, 0.4791], ["C", 0.3333, 0.0, 0.4791], ["C", 0.1667, 0.1667, 0.4791], ["C", 0.3333, 0.5, 0.4791], ["C", 0.5, 0.8333, 0.4791], ["C", 0.5, 0.3333, 0.4791], ["C", 0.6667, 0.6667, 0.4791], ["C", 0.8333, 0.0, 0.4791], ["C", 0.6667, 0.1667, 0.4791], ["C", 0.8333, 0.5, 0.4791], ["C", 0.0, 0.8333, 0.4791], ["C", 0.0, 0.3333, 0.4791], ["Si", 0.1667, 0.6667, 0.4375], ["Si", 0.3333, 0.0, 0.4375], ["Si", 0.1667, 0.1667, 0.4375], ["Si", 0.3333, 0.5, 0.4375], ["Si", 0.5, 0.8333, 0.4375], ["Si", 0.5, 0.3333, 0.4375], ["Si", 0.6667, 0.6667, 0.4375], ["Si", 0.8333, 0.0, 0.4375], ["Si", 0.6667, 0.1667, 0.4375], ["Si", 0.8333, 0.5, 0.4375], ["Si", 0.0, 0.8333, 0.4375], ["Si", 0.0, 0.3333, 0.4375], ["C", 1.0, 0.5, 0.4237], ["C", 0.1667, 0.8333, 0.4237], ["C", 0.0, 0.0, 0.4237], ["C", 0.1667, 0.3333, 0.4237], ["C", 0.3333, 0.6667, 0.4237], ["C", 0.3333, 0.1667, 0.4237], ["C", 0.5, 0.5, 0.4237], ["C", 0.6667, 0.8333, 0.4237], ["C", 0.5, 1.0, 0.4237], ["C", 0.6667, 0.3333, 0.4237], ["C", 0.8333, 0.6667, 0.4237], ["C", 0.8333, 0.1667, 0.4237], ["Si", 1.0, 0.5, 0.382], ["Si", 0.1667, 0.8333, 0.382], ["Si", 0.0, 0.0, 0.382], ["Si", 0.1667, 0.3333, 0.382], ["Si", 0.3333, 0.6667, 0.382], ["Si", 0.3333, 0.1667, 0.382], ["Si", 0.5, 0.5, 0.382], ["Si", 0.6667, 0.8333, 0.382], ["Si", 0.5, 1.0, 0.382], ["Si", 0.6667, 0.3333, 0.382], ["Si", 0.8333, 0.6667, 0.382], ["Si", 0.8333, 0.1667, 0.382], ["C", 0.1667, 0.6667, 0.3681], ["C", 0.3333, 0.0, 0.3681], ["C", 0.1667, 0.1667, 0.3681], ["C", 0.3333, 0.5, 0.3681], ["C", 0.5, 0.8333, 0.3681], ["C", 0.5, 0.3333, 0.3681], ["C", 0.6667, 0.6667, 0.3681], ["C", 0.8333, 0.0, 0.3681], ["C", 0.6667, 0.1667, 0.3681], ["C", 0.8333, 0.5, 0.3681], ["C", 0.0, 0.8333, 0.3681], ["C", 0.0, 0.3333, 0.3681], ["H", 0.1667, 0.6667, 0.3445], ["H", 0.3333, 0.0, 0.3445], ["H", 0.1667, 0.1667, 0.3445], ["H", 0.3333, 0.5, 0.3445], ["H", 0.5, 0.8333, 0.3445], ["H", 0.5, 0.3333, 0.3445], ["H", 0.6667, 0.6667, 0.3445], ["H", 0.8333, 0.0, 0.3445], ["H", 0.6667, 0.1667, 0.3445], ["H", 0.8333, 0.5, 0.3445], ["H", 0.0, 0.8333, 0.3445], ["H", 0.0, 0.3333, 0.3445], ["Si", 0.9966, 0.4974, 1.0], ["Si", 0.1696, 0.832, 0.999], ["Si", 0.0017, 0.0026, 0.9997], ["Si", 0.1643, 0.3328, 0.001], ["Si", 0.3317, 0.6659, 0.9992], ["Si", 0.3353, 0.1662, 0.001], ["Si", 0.4985, 0.4968, 0.0002], ["Si", 0.6683, 0.8329, 0.0004], ["Si", 0.4986, 0.9969, 0.9991], ["Si", 0.6658, 0.3328, 0.0008], ["Si", 0.8334, 0.6656, 0.9997], ["Si", 0.8354, 0.1677, 0.0008], ["C", 0.1647, 0.6644, 0.0136], ["C", 0.3337, 0.9986, 0.0137], ["C", 0.1682, 0.167, 0.0139], ["C", 0.3335, 0.5002, 0.0132], ["C", 0.5, 0.8318, 0.0132], ["C", 0.5005, 0.3328, 0.0149], ["C", 0.6663, 0.6648, 0.0133], ["C", 0.8341, 0.9998, 0.0141], ["C", 0.6656, 0.1648, 0.0128], ["C", 0.8325, 0.4993, 0.0141], ["C", 0.0017, 0.834, 0.0121], ["C", 0.999, 0.334, 0.0149], ["Si", 0.1661, 0.6661, 0.0552], ["Si", 0.3333, 0.9994, 0.0553], ["Si", 0.1669, 0.1666, 0.0555], ["Si", 0.3334, 0.5003, 0.0552], ["Si", 0.4997, 0.8329, 0.0551], ["Si", 0.5001, 0.3334, 0.0559], ["Si", 0.6664, 0.666, 0.0553], ["Si", 0.8336, 0.0, 0.0555], ["Si", 0.6661, 0.166, 0.0552], ["Si", 0.8332, 0.4998, 0.0555], ["Si", 0.0006, 0.8336, 0.0548], ["Si", 0.9998, 0.3338, 0.0558], ["C", 0.1667, 0.5, 0.0692], ["C", 0.3333, 0.8333, 0.0692], ["C", 0.1667, 1.0, 0.0692], ["C", 0.3333, 0.3333, 0.0692], ["C", 0.5, 0.6667, 0.0692], ["C", 0.5, 0.1667, 0.0692], ["C", 0.6667, 0.5, 0.0692], ["C", 0.8333, 0.8333, 0.0692], ["C", 0.6667, 1.0, 0.0692], ["C", 0.8333, 0.3333, 0.0692], ["C", 0.0, 0.6667, 0.0692], ["C", 0.0, 0.1667, 0.0692], ["Si", 0.1667, 0.5, 0.111], ["Si", 0.3333, 0.8333, 0.111], ["Si", 0.1667, 1.0, 0.111], ["Si", 0.3333, 0.3333, 0.111], ["Si", 0.5, 0.6667, 0.111], ["Si", 0.5, 0.1667, 0.111], ["Si", 0.6667, 0.5, 0.111], ["Si", 0.8333, 0.8333, 0.111], ["Si", 0.6667, 1.0, 0.111], ["Si", 0.8333, 0.3333, 0.111], ["Si", 0.0, 0.6667, 0.111], ["Si", 0.0, 0.1667, 0.111], ["C", 0.1667, 0.6667, 0.1249], ["C", 0.3333, 0.0, 0.1249], ["C", 0.1667, 0.1667, 0.1249], ["C", 0.3333, 0.5, 0.1249], ["C", 0.5, 0.8333, 0.1249], ["C", 0.5, 0.3333, 0.1249], ["C", 0.6667, 0.6667, 0.1249], ["C", 0.8333, 0.0, 0.1249], ["C", 0.6667, 0.1667, 0.1249], ["C", 0.8333, 0.5, 0.1249], ["C", 0.0, 0.8333, 0.1249], ["C", 0.0, 0.3333, 0.1249], ["Si", 0.1667, 0.6667, 0.1665], ["Si", 0.3333, 0.0, 0.1665], ["Si", 0.1667, 0.1667, 0.1665], ["Si", 0.3333, 0.5, 0.1665], ["Si", 0.5, 0.8333, 0.1665], ["Si", 0.5, 0.3333, 0.1665], ["Si", 0.6667, 0.6667, 0.1665], ["Si", 0.8333, 0.0, 0.1665], ["Si", 0.6667, 0.1667, 0.1665], ["Si", 0.8333, 0.5, 0.1665], ["Si", 0.0, 0.8333, 0.1665], ["Si", 0.0, 0.3333, 0.1665], ["C", 1.0, 0.5, 0.1802], ["C", 0.1667, 0.8333, 0.1802], ["C", 0.0, 0.0, 0.1802], ["C", 0.1667, 0.3333, 0.1802], ["C", 0.3333, 0.6667, 0.1802], ["C", 0.3333, 0.1667, 0.1802], ["C", 0.5, 0.5, 0.1802], ["C", 0.6667, 0.8333, 0.1802], ["C", 0.5, 1.0, 0.1802], ["C", 0.6667, 0.3333, 0.1802], ["C", 0.8333, 0.6667, 0.1802], ["C", 0.8333, 0.1667, 0.1802], ["Si", 1.0, 0.5, 0.222], ["Si", 0.1667, 0.8333, 0.222], ["Si", 0.0, 0.0, 0.222], ["Si", 0.1667, 0.3333, 0.222], ["Si", 0.3333, 0.6667, 0.222], ["Si", 0.3333, 0.1667, 0.222], ["Si", 0.5, 0.5, 0.222], ["Si", 0.6667, 0.8333, 0.222], ["Si", 0.5, 1.0, 0.222], ["Si", 0.6667, 0.3333, 0.222], ["Si", 0.8333, 0.6667, 0.222], ["Si", 0.8333, 0.1667, 0.222], ["C", 0.1667, 0.6667, 0.2359], ["C", 0.3333, 0.0, 0.2359], ["C", 0.1667, 0.1667, 0.2359], ["C", 0.3333, 0.5, 0.2359], ["C", 0.5, 0.8333, 0.2359], ["C", 0.5, 0.3333, 0.2359], ["C", 0.6667, 0.6667, 0.2359], ["C", 0.8333, 0.0, 0.2359], ["C", 0.6667, 0.1667, 0.2359], ["C", 0.8333, 0.5, 0.2359], ["C", 0.0, 0.8333, 0.2359], ["C", 0.0, 0.3333, 0.2359], ["H", 0.1667, 0.6667, 0.2595], ["H", 0.3333, 0.0, 0.2595], ["H", 0.1667, 0.1667, 0.2595], ["H", 0.3333, 0.5, 0.2595], ["H", 0.5, 0.8333, 0.2595], ["H", 0.5, 0.3333, 0.2595], ["H", 0.6667, 0.6667, 0.2595], ["H", 0.8333, 0.0, 0.2595], ["H", 0.6667, 0.1667, 0.2595], ["H", 0.8333, 0.5, 0.2595], ["H", 0.0, 0.8333, 0.2595], ["H", 0.0, 0.3333, 0.2595], ["Ti", 0.8434, 0.5243, 0.9399], ["O", 0.2316, 0.4517, 0.8649], ["O", 0.6629, 0.3093, 0.6407], ["O", 0.1518, 0.8279, 0.6388], ["Ti", 0.6988, 0.8604, 0.9255], ["O", 0.5202, 0.53, 0.6397], ["O", 0.4765, 0.0711, 0.8425], ["O", 0.1727, 0.1858, 0.7466], ["Ti", 0.389, 0.6567, 0.8896], ["Ti", 0.6445, 0.1614, 0.6643], ["Ti", 0.2392, 0.2925, 0.8876], ["O", 0.5125, 0.8109, 0.9143], ["O", 0.4725, 0.0954, 0.6927], ["Mg", 0.1285, 0.747, 0.8894], ["Ti", 0.2608, 0.3614, 0.7262], ["O", 0.9582, 0.6095, 0.9115], ["O", 0.8283, 0.8366, 0.6888], ["O", 0.4074, 0.794, 0.7305], ["Ti", 0.593, 0.5677, 0.7658], ["O", 0.7608, 0.7518, 0.9049], ["O", 0.1981, 0.749, 0.6878], ["O", 0.6788, 0.8326, 0.9645], ["O", 0.4271, 0.8736, 0.7982], ["O", 0.1692, 0.1222, 0.8725], ["Ti", 0.1327, 0.4195, 0.8312], ["O", 0.4437, 0.5198, 0.8992], ["O", 0.0107, 0.9027, 0.7471], ["O", 0.7264, 0.0149, 0.8003], ["O", 0.8208, 0.9134, 0.8495], ["O", 0.4862, 0.9815, 0.9627], ["O", 0.2283, 0.8191, 0.8492], ["O", 0.8948, 0.6275, 0.7992], ["Ti", 0.8155, 0.7579, 0.8672], ["O", 0.1866, 0.3293, 0.64], ["O", 0.4935, 0.4767, 0.9637], ["O", 0.6471, 0.5131, 0.6877], ["O", 0.8013, 0.1546, 0.6404], ["O", 0.5537, 0.4467, 0.797], ["O", 0.6629, 0.0044, 0.6859], ["Ti", 0.0566, 0.7164, 0.8232], ["Ti", 0.3844, 0.3292, 0.814], ["Ti", 0.1386, 0.0475, 0.7759], ["Ti", 0.5913, 0.8963, 0.7738], ["O", 0.5876, 0.3347, 0.7388], ["O", 0.001, 0.5163, 0.6405], ["O", 0.3955, 0.2639, 0.9069], ["Ti", 0.4114, 0.8798, 0.8379], ["O", 0.3559, 0.1775, 0.9649], ["O", 0.2312, 0.6447, 0.9081], ["O", 0.8377, 0.0377, 0.916], ["Ti", 0.9832, 0.1569, 0.9426], ["O", 0.0183, 0.0603, 0.8004], ["O", 0.9749, 0.7422, 0.8579], ["Ti", 0.3394, 0.8456, 0.9395], ["O", 0.4908, 0.0133, 0.6402], ["O", 0.6931, 0.8294, 0.6392], ["O", 0.663, 0.3414, 0.9642], ["Ti", 0.5571, 0.4539, 0.8835], ["O", 0.7732, 0.6151, 0.7463], ["Mg", 0.4727, 0.086, 0.7961], ["Ti", 0.9936, 0.9672, 0.7083], ["O", 0.9249, 0.5915, 0.6971], ["O", 0.5677, 0.0715, 0.7594], ["O", 0.3002, 0.3293, 0.6894], ["O", 0.6624, 0.4366, 0.9141], ["O", 0.097, 0.5653, 0.8227], ["O", 0.3241, 0.6518, 0.6406], ["Ti", 0.1683, 0.1702, 0.6638], ["O", 0.3043, 0.9255, 0.9068], ["O", 0.5842, 0.7183, 0.7812], ["O", 0.3046, 0.1441, 0.6407], ["O", 0.4259, 0.3268, 0.8532], ["O", 0.0071, 0.0242, 0.9635], ["Ti", 0.2151, 0.6694, 0.7212], ["O", 0.8446, 0.6684, 0.6413], ["O", 0.1095, 0.2946, 0.9133], ["O", 0.4315, 0.4824, 0.7435], ["Mg", 0.1574, 0.4935, 0.9412], ["O", 0.0054, 0.0336, 0.6389], ["Ti", 0.9685, 0.7182, 0.7644], ["O", 0.9646, 0.2479, 0.8359], ["Mg", 0.3062, 0.9657, 0.6666], ["O", 0.1498, 0.9991, 0.6878], ["O", 0.836, 0.6573, 0.9636], ["O", 0.6935, 0.9069, 0.7395], ["Mg", 0.8309, 0.01, 0.6626], ["O", 0.1211, 0.8619, 0.7924], ["Ti", 0.4948, 0.3291, 0.9442], ["Ti", 0.5814, 0.1757, 0.7258], ["O", 0.3281, 0.1528, 0.7944], ["O", 0.6696, 0.5845, 0.8558], ["Ti", 0.7436, 0.4757, 0.7129], ["O", 0.9844, 0.4915, 0.9632], ["O", 0.5289, 0.6782, 0.6877], ["O", 0.0059, 0.1283, 0.6918], ["O", 0.7376, 0.2896, 0.7008], ["Mg", 0.3434, 0.0863, 0.8774], ["Ti", 0.8798, 0.0606, 0.8237], ["Ti", 0.6758, 0.6732, 0.6651], ["O", 0.253, 0.3854, 0.8069], ["Mg", 0.3481, 0.5122, 0.6629], ["O", 0.4613, 0.7571, 0.8562], ["Ti", 0.5735, 0.8445, 0.7083], ["Ti", 0.0191, 0.6628, 0.6624], ["O", 0.0853, 0.659, 0.7494], ["O", 0.8511, 0.1755, 0.9649], ["O", 0.191, 0.8319, 0.963], ["O", 0.1937, 0.4883, 0.7172], ["O", 0.1468, 0.3308, 0.9655], ["O", 0.3195, 0.6662, 0.963]]}, "definitions": "The barrier for holes is the channel's valence edge less the insulator's, and that for electrons is the insulator's conduction edge less the channel's. By our own rule, the glass's valence edge passes over one filled level for every 20 anions, which in oxides usually puts it 0.2 to 0.7 eV under the highest, and with nitrogen can put it further. Its conduction edge passes over up to as many empty levels that are spread over fewer than ten atoms.", "run_times": ["r²SCAN and HSE06 on the channel's crystal (8 atoms): 8 s on 16 vCPUs (Intel Xeon).", "melt, quench and vibrations of the glass with PET-MAD, 6 runs (112 atoms): 972 to 2,424 s each on 4 vCPUs (AMD EPYC, Intel Xeon).", "r²SCAN relaxation of the glass in the DFT code, 6 runs (112 atoms): 148 to 806 s each on 16 vCPUs (AMD EPYC).", "levels of the glass in the DFT code, once with HSE06 and twice with dielectric-dependent PBE0, 6 runs (112 atoms): 353 to 775 s each on 16 vCPUs (AMD EPYC, Intel Xeon).", "melt and quench of the insulator on the channel with PET-MAD, 10 runs (278 atoms): 1,102 to 1,633 s each on 16 vCPUs (AMD EPYC).", "r²SCAN relaxation of the stack in the DFT code, 10 runs (374 atoms): 204 to 408 s each on 16 vCPUs (AMD EPYC, Intel Xeon)."]}